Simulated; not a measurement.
{"formula": "KNaCuBr4", "space_group": "P2_1/m", "property": "altermagnetism and spin splitting", "method": {"name": "r²SCAN+U+rVV10 (U = 3 eV on Cu)", "program": "dft", "known_error": "Its classing of a given order agreed with a second analysis for all 137 antiferromagnets in our tests, so it is as sure as the calculated order and structure."}, "notes": ["In the calculated order, spins are opposed in half of the Cu–Cu pairs at 5.42 Å and in half at 6.07 Å. The real crystal's pattern can be another.", "The remaining notes are on the crystal's structure and ground state.", "In our tests on five chlorides and bromides, the gap in r²SCAN with a U was up to 1.5 eV too narrow.", "r²SCAN+U+rVV10 can choose the wrong magnetic order, or give one to a crystal that really has none."], "values": {"is_altermagnet": false, "largest_spin_moment_within_a_sphere_μB": 0.43}, "structure": {"cell": {"a": 7.084, "b": 6.737, "c": 8.74, "beta": 107.13}, "sites": [["K", "2e", 0.2426, 0.25, 0.4386], ["Na", "2e", 0.2437, 0.25, 0.933], ["Cu", "2e", 0.7222, 0.25, 0.8208], ["Br", "2e", 0.9122, 0.25, 0.6297], ["Br", "2e", 0.9363, 0.25, 0.0898], ["Br", "4f", 0.486, 0.5053, 0.7684]], "relaxed_in": "r²SCAN+U+rVV10 (U = 3 eV on Cu)", "starting_structure": "a calculated one from the Alexandria database"}, "ground_state": {"method": "r²SCAN+U+rVV10", "program": "dft", "energy_above_hull_meV_per_atom": 58, "magnetic_order": "antiferromagnetic"}, "notes_on_the_results": {"notes": ["It isn't an altermagnet, since a translation takes one spin's atoms to the other's, which makes the two spins' bands the same at every k-point. None of the orders that were searched is one."]}}